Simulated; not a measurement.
{"formula": "HfTi5N6", "space_group": "C2/m", "property": "plasma frequency and Fermi velocity", "method": {"name": "r²SCAN", "program": "The DFT code and BoltzTraP2 26.3.1", "known_error": "In our tests on 28 metals, its plasma frequencies missed the measured ones by 13% in the median and were mostly too high, most of all in the magnets Fe and FeSn, at 1.7 and 2.6 times the measured."}, "notes": ["BoltzTraP2 interpolated the bands from 4069 irreducible k-points. The sums over the Fermi surface are at 300 K, without spin–orbit coupling. The plasma frequency is Drude's, unscreened. All electrons are taken to have one mean free path λ, which isn't calculated. Correlations that make electrons heavier are left out."], "structure": {"cell": {"a": 5.255, "b": 9.113, "c": 5.251, "beta": 109.39}, "sites": [["Hf", "2a", 0, 0, 0], ["Ti", "2d", 0, 0.5, 0.5], ["Ti", "4g", 0, 0.332, 0], ["Ti", "4h", 0, 0.1707, 0.5], ["N", "4i", 0.2544, 0, 0.7467], ["N", "8j", 0.2462, 0.3312, 0.7457]], "relaxed_in": "r²SCAN", "starting_structure": "a calculated one from the Alexandria database"}, "values": {"plasma_frequency_eV": 6.36, "rms_fermi_velocity_1e5_m_per_s": 6.17, "resistivity_times_mean_free_path_1e-16_ohm_m2": 7.88, "lowest_plasma_frequency_eV": 6.12, "highest_plasma_frequency_eV": 6.52, "resistivity_times_mean_free_path_along_best_axis_1e-16_ohm_m2": 7.53, "resistivity_times_mean_free_path_along_worst_axis_1e-16_ohm_m2": 8.4}, "ground_state": {"method": "r²SCAN", "program": "dft", "energy_above_hull_meV_per_atom": 21, "magnetic_order": "none"}, "notes_on_the_results": {"notes": ["The plasma frequency is 6.52 eV at 2° from the normal to the bc plane, 6.44 at 2° from c and 6.12 along b, with a root mean square of 6.36. On their own k-mesh, these sums have 0.40 states per eV and atom at the Fermi level.", "The resistivity times λ is 7.53 × 10⁻¹⁶ Ω m² at 5° from [101], 7.77 at 6° from [10−1] and 8.40 along b, with a harmonic mean of 7.88."]}, "run_times": {"this_property": ["r²SCAN single point with band energies, 9 runs (12 atoms, 448 k-points): from 12 s (bands at 183 k-points) to 38 s (bands at 1,357 k-points) on 16 vCPUs (AMD EPYC), summing to 3.0 min.", "BoltzTraP2, band interpolation and Boltzmann transport, 3 runs (12 atoms, 6 bands): from 12 s (183 irreducible k-points) to 22 s (1,241 irreducible k-points) on 4 vCPUs (AMD EPYC), summing to 47 s.", "BoltzTraP2, band interpolation and Boltzmann transport (12 atoms, 6 bands, 4,069 irreducible k-points): 52 s on 32 vCPUs (AMD EPYC).", "Together these used 79 vCPU-minutes."]}}